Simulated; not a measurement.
{"formula": "Mg2Co3Zn", "space_group": "R-3m", "property": "orbital make-up of the electronic states", "method": {"name": "r²SCAN, with Löwdin's projections of the states", "program": "our DFT code", "known_error": "In our tests on 61 crystals, our DFT code and VASP agreed within 0.05 eV on a centre and 1 point on a share nine times in ten, but another choice of orbitals often changes a share by 10 to 60% of itself, and typically moves a centre by 0.1 eV, or by 0.3 for an early metal's d and 0.7 for a metal's p."}, "notes": ["Our DFT code projects the states on free atoms' orbitals, made orthogonal by Löwdin's method, and our own script averages over energy, so counts and shares are approximate.", "A shell's centre is the mean energy of the middle 80% of its filled states, over all its element's atoms, and its marks are the means around their 10% and 90% points. Its count includes its share of the bonds, so a formally empty shell has one too.", "In our tests against measurement (in arXiv:1505.05245 and arXiv:2007.11150), r²SCAN put the d states of Zn and Cd 1.6 to 3.2 eV too high.", "Energies are from the Fermi level, and states are counted down to −12 eV, or −17 for Zn 3d. A shell may have gaps between its marks, so its centre is a mean and needn't be a level. Weight in a distant band can pull a mark far out, and the centre too.", "Densities of states are of both spins, and are converged to about 5%, except beside narrow peaks and in dips. Those at the Fermi level are averaged over about 0.1 eV, so beside a steep edge they take in its tail.", "The rest of the states lies in shells that aren't named, such as most elements' outer s, or in no orbital, as between the atoms. Most metals' empty p shells aren't projected on, so their neighbours' counts and shares take in part of that weight.", "The remaining notes are on the crystal's structure and ground state.", "r²SCAN can give a metal moments that are too large, or that the real one lacks, and can choose the wrong order."], "structure": {"cell": {"a": 4.837, "c": 12.286}, "sites": [["Mg", "6c", 0, 0, 0.3792], ["Co", "9d", 0.5, 0, 0.5], ["Zn", "3a", 0, 0, 0]], "relaxed_in": "r²SCAN", "starting_structure": "a calculated one from the Alexandria database"}, "values": {"filled_shells": {"Co 3d": {"electrons_per_atom": 7.9, "centre_eV": -2.21, "lower_mark_eV": -3.9, "upper_mark_eV": -0.7}, "Zn 3d": {"electrons_per_atom": 10.0, "centre_eV": -7.41, "lower_mark_eV": -7.5, "upper_mark_eV": -7.2}}, "states_at_the_fermi_level_per_eV_per_atom": 0.53, "mean_states_per_eV_per_atom_in_ranges_from_the_fermi_level": {"−1.5 to 0 eV": 0.91, "−0.3 to 0 eV": 0.76, "0 to 0.3 eV": 0.45, "0 to 1.5 eV": 0.64}, "shares_at_the_fermi_level_percent": {"Co 3d": 62, "the rest": 37}, "states_at_the_fermi_level_per_eV_per_atom_of_its_element": {"Co 3d": 0.65, "Zn 3d": 0.01}}, "ground_state": {"method": "r²SCAN", "program": "our DFT code", "energy_above_hull_meV_per_atom": 0, "magnetic_order": "ferromagnetic"}, "notes_on_the_results": {"notes": ["Within 1.5 eV of the Fermi level the density of states, per eV and atom and averaged over about 0.1 eV, is highest (1.34) at +1.40 eV. Within 1.5 eV of the Fermi level it is lowest (0.28) at +0.50 eV."]}, "run_times": {"this_property": ["Our DFT code, r²SCAN single point with density of states (6 atoms, 9×9×9 k-mesh, 17×17×17 k-mesh for the density of states, spin-polarised): 31 s on 16 vCPUs (AMD EPYC)."]}}